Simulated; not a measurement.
{"formula": "Hg3SeS2", "space_group": "Cmc2_1", "property": "lattice thermal conductivity", "of": {"temperature_K": 600}, "method": {"name": "the phonons' Boltzmann equation with three-phonon, four-phonon and isotope scattering but none by electrons, and wave-like tunnelling between branches, on forces from r²SCAN+rVV10", "program": "The DFT code, phono3py 4.13 and FourPhonon 1.3, with our own scripts for the force constants", "known_error": "In our tests near 300 K, some in PBEsol, crystals that were too anharmonic for this method or had imaginary modes came out at 0.3 to 4 times the measured value."}, "notes": ["Se and S are ordered here on sites with like surroundings, over which a real sample may mix them at random. The conductivity is the ordered model's. Scattering by disorder is left out, so the disordered alloy's may be several times lower, above all where it mixes unlike masses.", "An element's sites are numbered in the order in which the structure lists them.", "The supercells' electrons are smeared by 0.2 eV, which weakens any anomaly that comes from the Fermi surface.", "Wavevectors q are in the reciprocal axes of the conventional cell.", "The values leave out spin–orbit coupling."], "caution": "Some of these results are doubtful; see the notes after them.", "values": {"conductivity_W_per_m_K": null}, "structure": {"cell": {"a": 12.68, "b": 7.314, "c": 6.909}, "sites": [["Hg", "4a", 0, 0.1765, 0], ["Hg", "8b", 0.1714, 0.338, 0.4805], ["Se", "4a", 0, 0.1703, 0.613], ["S", "8b", 0.1686, 0.3351, 0.1106]], "relaxed_in": "r²SCAN+rVV10", "starting_structure": "a calculated one from the Alexandria database"}, "ground_state": {"method": "r²SCAN+rVV10", "program": "dft", "energy_above_hull_meV_per_atom": 40, "magnetic_order": "none"}, "notes_on_the_results": {"notes": ["The conductivity isn't settled, since in displacements as large as thermal motion's at 600 K the cubic forces are 38.6% of the harmonic ones, and we trust force constants of the lattice at rest only up to 30%. The fitted force constants give no imaginary phonon.", "Its phonons' widths are on average 52.2% of their frequencies, counting none as over 100%, where we trust this perturbation theory only up to 8%. Without four-phonon scattering, whose calculated rates are unsure once they are so high, the mean width would be 11.3%. The solution itself came to 0.32 W/(m K), as a mean over directions. That and the figures below may be far off, and count as no values. In our tests, crystals that were too anharmonic mostly came out at 0.4 to 0.9 times their measured conductivities, but CuI at 4 times. The force constants were fitted to the forces in 118 randomly displaced supercells, without the long-range forces of Born charges, which need a gap.", "By direction, the solution came to 0.31 W/(m K) along a, 0.31 along b and 0.32 along c.", "In r²SCAN+rVV10 the crystal has no gap, or one of under 0.1 eV. Heat that electrons carry, which is most of a good metal's, is left out, and so is their scattering of phonons. In our test, InAs, InSb and black phosphorus, whose calculated gaps are under 0.1 eV, came within 13% of their measured conductivities. Cu, TiC and θ-TaN came within 15% of the lattice's part in published calculations that have that scattering, but W was 4 times as high. Al was about 2 to 3.5 times as high as published even without it. TiN, HfN, TaC and NbC, which were checked for their high values, were 4 to 9 times as high as published lattice parts.", "The heat capacity is 1.53 MJ/(m³ K). In displacements as large as classical thermal motion's, the cubic forces are 39% of the harmonic ones. The strongest bonds set that figure, which says little of a loosely held atom. Over all the modes, most of which carry little heat, the phonons' widths are on average 52.2% of their frequencies, and would be 11.3% without four-phonon scattering. Four-phonon collisions make 63% of the scattering of those that carry the heat.", "Half of the heat is carried by phonons below 61 cm⁻¹, and nine tenths below 87, in a spectrum that reaches 278 and whose widest gap runs from 95 to 135. Half is carried by free paths of over 0.99 nm, in modes that hold 2.1% of the heat capacity. Half is carried by phonons that are faster than 1.3 km/s, and half by those that live longer than 0.64 ps. These medians follow whichever modes still carry the heat, so more scattering can raise them.", "By frequency, in steps of 20 cm⁻¹ from zero, the shares of the heat are 22, 9, 17, 32, 14, 0, 0 and 1%, with 5% above 160. By branch, counted from the lowest at each wavevector, the first 6 carry 10, 9, 1, 1, 1 and 1%, and the other 30 together 76%.", "These are the 8 modes with the largest shares of the heat on this mesh of 810 wavevectors, each with its number of equivalent wavevectors, its frequency, speed and lifetime, and their joint share: branch 1 at q = (1/5, 0, 1/9), ×4, 9 cm⁻¹, 1.2 km/s, 8.3 ps, 1.7%; branch 1 at q = (0, 0, 1/9), ×2, 6 cm⁻¹, 1.0 km/s, 15 ps, 1.4%; branch 1 at q = (1/5, 1/9, 1/9), ×8, 10 cm⁻¹, 1.0 km/s, 3.9 ps, 1.1%; branch 1 at q = (0, 1/9, 1/9), ×4, 8 cm⁻¹, 1.1 km/s, 6.1 ps, 1.1%; branch 2 at q = (1/5, 0, 0), ×2, 7 cm⁻¹, 1.3 km/s, 7.3 ps, 1.0%; branch 2 at q = (0, 1/9, 1/9), ×4, 10 cm⁻¹, 1.3 km/s, 4.2 ps, 1.0%; branch 2 at q = (0, 0, 1/9), ×2, 6 cm⁻¹, 1.1 km/s, 9.2 ps, 1.0%; branch 2 at q = (1/5, 1/9, 1/9), ×8, 11 cm⁻¹, 1.1 km/s, 2.8 ps, 1.0%. The modes nearest Γ also stand for the longer waves that the mesh misses, so their shares, and those of the lowest frequencies, depend on the mesh. The four-phonon rates are sampled at random, so the lifetime and share of a mode that is scattered mostly that way can be far off.", "It would be 92% higher without four-phonon scattering, the same with one isotope of each element, and the same by relaxation times, which treat every collision as resisting the flow. Tunnelling between modes gives 79% of it, or 0.25 W/(m K), which is left out of the shares of the heat above. In grains of 100 nm, whose walls scatter every phonon, it is 0.31 W/(m K), or 97% as much. Of the heat in those grains, tunnelling aside, half is carried below 61 cm⁻¹ and nine tenths below 87, and the lowest three branches carry 20%. With the bulk crystal's tunnelling, the conductivity within such a grain is 0.31 W/(m K) along a, 0.31 along b and 0.32 along c. Tunnelling isn't calculated again for the mean values without four-phonon scattering, with one isotope of each element and in grains, but is held at 0.25 W/(m K).", "By the fitted force constants, the lowest optical mode at Γ is 18 cm⁻¹, moving the atoms mostly along b, with 87% of its kinetic energy on Hg (46% on Hg1 and 41% on Hg2); and the lowest mode of the waves that double the cell, at q = (0, 0, 1/2), is 7 cm⁻¹, with 87% of its kinetic energy on Hg (45% on Hg2 and 43% on Hg1) and 10% on Se. Under 40 cm⁻¹ the fit can be off by tens of cm⁻¹, and can hide a weak instability.", "At 600 K its phonons are strongly damped. Heat then also shifts their frequencies, which is left out, and can change the value by a third or more.", "Its harmonic spectrum, by frozen waves, leaves it unsettled whether any mode is imaginary.", "The remaining notes are on the crystal's structure and ground state.", "The ground state's bands, in r²SCAN+rVV10, touch or overlap only slightly, and that functional can close a real gap."]}, "run_times": {"this_property": ["Drawing of randomly displaced supercells: 2 s on 4 vCPUs (AMD EPYC).", "r²SCAN+rVV10 single point, 122 runs: from 21 s (36 atoms, 16 k-points) to 2.0 min (60 atoms, 36 k-points) on 16 vCPUs, summing to 96 min.", "phono3py and FourPhonon, phonon Boltzmann transport with three-phonon scattering and randomly sampled four-phonon processes, after a fit of force constants to given forces (12 atoms, 810 three-phonon q-points): 4.6 min on 16 vCPUs (AMD EPYC).", "Together these used 27 vCPU-hours."]}}